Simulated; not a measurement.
{"material": "Ni₃Si on GaP(001)", "family": "metallic compounds on III–V and II–VI semiconductors", "design": {"semiconductor": "GaP", "face": "(001)", "contact": "Ni3Si"}, "name": "Ni₃Si on GaP(001)", "semiconductor": "GaP", "semiconductor_face": "(001)", "contact": "Ni3Si", "contact_structure": "Cu₃Au type", "contact_space_group": "Pm-3m", "spin": "none, so any magnetic order is left out", "terminating_element": null, "segregated_element": null, "method": "Periodic cells of alternating semiconductor and contact, each with two interfaces and its own orientation of the contact, which takes the strain. The learned potential PET-MAD chose each cell's endings and arrangement. Our DFT code then relaxed all but the semiconductor's middle in r²SCAN (PAW, 480 eV). A barrier joins r²SCAN's Fermi level to the bulk's HSE06 band edges through the electrostatic potential in that middle, with spin–orbit coupling in the valence edge. It and the interface energy are means of the cell's two interfaces. The interface energy is against the bulk semiconductor and the strained contact, whose strain energy is the learned potential's, at the chemical potentials given, which are in the middle of any range that is left free, and against the pure element for any added atoms. That with no reservoir has each cell at the potentials that favour it least, of those that the two crystals allow. A relaxation has settled once its forces are under 0.12 eV/Å and the next step promises under 0.03 eV, or once they are under 0.35 eV/Å and two steps have gained under 0.03 eV.", "check_against_measurements": {"summary": "This method failed its comparison with measurements on such contacts. Against 47 published barriers of cleanly laid contacts on III–V crystals, nearly all pure metals and two on an antimony-covered face, it was 0.30 eV off (root mean square), and 0.19 eV too low on average. The difference between two contacts on one crystal was 0.22 eV off, which is worse than the 0.17 eV of predicting none, though the difference between two semiconductors under one metal did beat that. These compounds, the ordered alloys and interface energies are unchecked. So these values are this method's, and aren't known to be a real contact's.", "properties": {}}, "notes": ["with one cell, the barrier is that of the arrangement found, and another search could give a different one", "every interface is clean and at 0 K; the search lets the outer 3 to 4 Å of each crystal mix, which for a reactive metal can take up most or all of the contact, as that may be only 11 Å thick", "the search is short and can miss the lowest arrangement, and the barriers have no image lowering or band bending", "the k-mesh is shifted to leave out the zone's centre, so states at a band's very edge aren't sampled; a negative barrier means that the Fermi level lies in the band, and its size is rough", "VASP supplied the band edges' small steps from the k-mesh to the true extrema, and the spin–orbit shift"], "caution": "Some of these results are doubtful; see the notes after them.", "electron_barrier_eV": 1.12, "hole_barrier_eV": 1.11, "hse06_band_gap_eV": 2.23, "interface_energy_J_per_m2": 1.14, "interface_energy_with_no_reservoir_J_per_m2": 1.75, "values_are": "means over the cells", "cells_without_a_result": 0, "barrier_standard_error_eV": 0.19, "barrier_standard_error_is": "from the difference between a cell's two interfaces", "chemical_potentials_against_the_elements_eV": {"Ga": -0.53, "P": -0.53, "Ni": -0.29, "Si": -0.87}, "cells": [{"contact_face": "(100)", "contact_strains_percent": [-0.5, -0.5], "area_angstrom2": 59.4, "formula": "Ga29Ni70P32Si20", "electron_barrier_eV": 1.12, "hole_barrier_eV": 1.11, "interface_energy_J_per_m2": 1.14, "rough_electron_barriers_at_the_semiconductors_upper_and_lower_faces_from_the_field_in_its_middle_eV": [1.31, 0.93], "depth_of_the_deepest_atom_whose_bonding_differs_from_the_bulks_angstrom": 5.4, "k_mesh": [4, 4, 1], "largest_force_eV_per_angstrom": 0.084, "relaxation_settled": true, "thickest_mixed_layer_angstrom": 1.4, "contact_atoms": 90, "contact_atoms_over_3.6_angstrom_from_the_semiconductors": 55, "structure_from_the_learned_potential": {"lattice_angstrom": [[7.707, 0.0, 0.0], [0.0, 7.707, 0.0], [3.451, -3.048, 36.371]], "species": ["Si", "Si", "Si", "Si", "Ni", "Ni", "Ni", "Ni", "Si", "Ni", "Ni", "Ni", "Ni", "Ni", "Ni", "Ni", "Ni", "Ni", "P", "P", "P", "P", "Ni", "Ga", "Ga", "Ga", "Ga", "P", "P", "P", "P", "Ga", "Ga", "Ga", "Ga", "P", "P", "P", "P", "Ga", "Ga", "Ga", "Ga", "P", "P", "P", "P", "Ga", "Ga", "Ga", "Ga", "P", "P", "P", "P", "Ga", "Ga", "Ga", "Ga", "P", "P", "P", "P", "Ga", "Ga", "Ga", "Ga", "P", "P", "P", "P", "Ga", "Ga", "Ga", "Ga", "Ni", "Ga", "P", "P", "P", "P", "Ni", "Ni", "Ni", "Ni", "Ni", "Ni", "Ni", "Ni", "Ni", "Ni", "Si", "Si", "Si", "Si", "Si", "Ni", "Ni", "Ni", "Ni", "Ni", "Ni", "Ni", "Ni", "Ni", "Ni", "Ni", "Ni", "Ni", "Ni", "Ni", "Si", "Si", "Si", "Si", "Si", "Ni", "Ni", "Ni", "Ni", "Ni", "Ni", "Ni", "Ni", "Ni", "Ni", "Ni", "Ni", "Ni", "Ni", "Ni", "Si", "Si", "Si", "Si", "Si", "Ni", "Ni", "Ni", "Ni", "Ni", "Ni", "Ni", "Ni", "Ni", "Ni", "Ni", "Ni", "Ni", "Ni", "Ni"], "cartesian_positions_angstrom": [[0.796, 0.372, -13.325], [2.311, 4.958, -13.281], [5.414, 6.548, -13.292], [6.929, 3.451, -13.276], [6.049, 1.136, -13.197], [4.698, 4.125, -13.188], [3.013, 7.328, -13.221], [1.602, 2.704, -13.196], [3.822, 1.888, -13.12], [7.727, 5.749, -13.077], [7.263, 7.645, -11.474], [4.55, -0.04, -11.409], [3.138, 3.725, -11.391], [1.915, 6.148, -11.346], [0.448, 3.905, -11.373], [5.86, 5.345, -11.368], [5.77, 2.708, -11.318], [2.052, 1.121, -11.417], [7.741, 1.893, -10.554], [3.89, 5.685, -10.465], [3.94, 1.852, -10.337], [7.713, 5.81, -10.259], [0.714, 0.092, -9.352], [5.878, 1.933, -8.888], [2.138, 5.78, -8.832], [2.095, 2.022, -8.892], [5.737, 5.721, -8.848], [5.808, 7.692, -7.55], [1.933, 7.735, -7.466], [1.924, 3.878, -7.503], [5.783, 3.823, -7.478], [3.855, 3.848, -6.12], [3.917, 0.01, -6.131], [-0.007, 3.859, -6.12], [-0.004, -0.006, -6.115], [3.854, 5.781, -4.769], [3.854, 1.927, -4.769], [0.0, 5.781, -4.769], [0.0, 1.927, -4.769], [5.781, 1.927, -3.406], [5.781, 5.781, -3.406], [1.927, 1.927, -3.406], [1.927, 5.781, -3.406], [5.781, 3.854, -2.044], [5.781, 0.0, -2.044], [1.927, 3.854, -2.044], [1.927, 0.0, -2.044], [0.0, 0.0, -0.681], [0.0, 3.854, -0.681], [3.854, 0.0, -0.681], [3.854, 3.854, -0.681], [0.0, 1.927, 0.681], [0.0, 5.781, 0.681], [3.854, 1.927, 0.681], [3.854, 5.781, 0.681], [1.927, 5.781, 2.044], [1.927, 1.927, 2.044], [5.781, 5.781, 2.044], [5.781, 1.927, 2.044], [1.927, 0.0, 3.406], [1.927, 3.854, 3.406], [5.781, 0.0, 3.406], [5.781, 3.854, 3.406], [3.854, 3.854, 4.769], [3.854, 0.0, 4.769], [7.708, 3.854, 4.769], [7.708, 0.0, 4.769], [3.893, 5.749, 6.159], [3.783, 1.924, 6.088], [7.724, 5.792, 6.14], [7.737, 1.967, 6.189], [1.936, 5.249, 7.382], [5.618, 1.458, 7.411], [2.104, 2.739, 7.522], [5.835, 5.804, 7.545], [7.451, 2.591, 8.334], [5.078, 7.499, 9.286], [6.474, 4.285, 9.428], [1.962, 5.79, 9.64], [3.374, 2.654, 9.633], [0.345, 1.102, 9.712], [4.984, 3.514, 10.879], [0.339, 5.013, 10.885], [7.279, 2.727, 10.906], [5.77, 5.805, 10.94], [3.49, 6.575, 10.939], [1.147, 7.312, 10.983], [4.219, 1.169, 10.996], [2.676, 4.24, 10.992], [1.896, 1.924, 11.06], [6.531, 0.382, 11.091], [4.236, 5.034, 12.657], [5.76, 1.956, 12.675], [7.299, 6.533, 12.687], [1.119, 3.491, 12.686], [2.698, 0.383, 12.696], [6.528, 4.233, 12.709], [1.896, 5.783, 12.724], [4.966, 7.31, 12.74], [3.493, 2.738, 12.737], [0.368, 1.186, 12.753], [1.134, 7.334, 14.443], [5.758, 5.785, 14.446], [2.679, 4.254, 14.442], [7.302, 2.711, 14.462], [4.224, 1.167, 14.448], [0.36, 5.02, 14.444], [4.998, 3.483, 14.462], [1.917, 1.941, 14.44], [6.528, 0.392, 14.44], [3.44, 6.557, 14.458], [7.303, 6.564, 16.186], [4.22, 5.019, 16.187], [1.142, 3.478, 16.182], [5.764, 1.937, 16.185], [2.68, 0.396, 16.181], [1.897, 5.788, 16.191], [6.535, 4.26, 16.197], [3.447, 2.708, 16.186], [0.368, 1.159, 16.186], [4.995, 7.328, 16.19], [1.137, 7.333, 17.94], [5.759, 5.791, 17.944], [2.678, 4.246, 17.927], [7.303, 2.707, 17.917], [4.218, 1.168, 17.925], [0.366, 5.019, 17.943], [4.987, 3.476, 17.929], [1.908, 1.936, 17.924], [6.531, 0.396, 17.936], [3.447, 6.561, 17.923], [7.307, 6.562, 19.653], [4.224, 5.019, 19.664], [1.137, 3.48, 19.669], [5.764, 1.93, 19.666], [2.675, 0.396, 19.666], [1.934, 5.776, 19.676], [6.529, 4.217, 19.674], [3.442, 2.704, 19.678], [0.37, 1.195, 19.674], [4.966, 7.345, 19.676], [1.133, 7.318, 21.37], [5.76, 5.806, 21.376], [2.674, 4.245, 21.448], [7.306, 2.697, 21.476], [4.224, 1.173, 21.44], [0.342, 5.019, 21.387], [4.976, 3.471, 21.414], [1.922, 1.936, 21.437], [6.554, 0.39, 21.397], [3.441, 6.567, 21.467]]}, "structure_relaxed_in_r2scan": {"lattice_angstrom": [[7.707, 0.0, 0.0], [0.0, 7.707, 0.0], [3.441, -3.048, 36.373]], "species": ["Si", "Si", "Si", "Si", "Ni", "Ni", "Ni", "Ni", "Si", "Ni", "Ni", "Ni", "Ni", "Ni", "Ni", "Ni", "Ni", "Ni", "P", "P", "P", "P", "Ni", "Ga", "Ga", "Ga", "Ga", "P", "P", "P", "P", "Ga", "Ga", "Ga", "Ga", "P", "P", "P", "P", "Ga", "Ga", "Ga", "Ga", "P", "P", "P", "P", "Ga", "Ga", "Ga", "Ga", "P", "P", "P", "P", "Ga", "Ga", "Ga", "Ga", "P", "P", "P", "P", "Ga", "Ga", "Ga", "Ga", "P", "P", "P", "P", "Ga", "Ga", "Ga", "Ga", "Ni", "Ga", "P", "P", "P", "P", "Ni", "Ni", "Ni", "Ni", "Ni", "Ni", "Ni", "Ni", "Ni", "Ni", "Si", "Si", "Si", "Si", "Si", "Ni", "Ni", "Ni", "Ni", "Ni", "Ni", "Ni", "Ni", "Ni", "Ni", "Ni", "Ni", "Ni", "Ni", "Ni", "Si", "Si", "Si", "Si", "Si", "Ni", "Ni", "Ni", "Ni", "Ni", "Ni", "Ni", "Ni", "Ni", "Ni", "Ni", "Ni", "Ni", "Ni", "Ni", "Si", "Si", "Si", "Si", "Si", "Ni", "Ni", "Ni", "Ni", "Ni", "Ni", "Ni", "Ni", "Ni", "Ni", "Ni", "Ni", "Ni", "Ni", "Ni"], "cartesian_positions_angstrom": [[0.809, 0.375, -13.314], [2.32, 4.962, -13.296], [5.431, 6.557, -13.294], [6.936, 3.437, -13.267], [6.049, 1.137, -13.204], [4.696, 4.093, -13.169], [3.035, 7.367, -13.198], [1.619, 2.718, -13.196], [3.827, 1.89, -13.161], [7.731, 5.727, -13.078], [7.252, 7.609, -11.498], [4.604, -0.003, -11.402], [3.104, 3.737, -11.388], [1.904, 6.131, -11.365], [0.427, 3.875, -11.355], [5.86, 5.347, -11.37], [5.766, 2.655, -11.326], [2.06, 1.159, -11.41], [7.724, 1.842, -10.543], [3.886, 5.715, -10.508], [3.929, 1.884, -10.342], [7.719, 5.788, -10.289], [0.837, 0.021, -9.404], [5.869, 1.982, -8.895], [2.16, 5.752, -8.858], [2.098, 1.973, -8.876], [5.721, 5.769, -8.888], [5.796, 7.724, -7.561], [1.925, 7.713, -7.448], [1.923, 3.857, -7.52], [5.777, 3.868, -7.492], [3.851, 3.848, -6.13], [3.906, 0.008, -6.146], [-0.01, 3.862, -6.134], [-0.016, -0.008, -6.123], [3.854, 5.781, -4.769], [3.854, 1.927, -4.769], [0.0, 5.781, -4.769], [0.0, 1.927, -4.769], [5.781, 1.927, -3.406], [5.781, 5.781, -3.406], [1.927, 1.927, -3.406], [1.927, 5.781, -3.406], [5.781, 3.854, -2.044], [5.781, 0.0, -2.044], [1.927, 3.854, -2.044], [1.927, 0.0, -2.044], [0.0, 0.0, -0.681], [0.0, 3.854, -0.681], [3.854, 0.0, -0.681], [3.854, 3.854, -0.681], [0.0, 1.927, 0.681], [0.0, 5.781, 0.681], [3.854, 1.927, 0.681], [3.854, 5.781, 0.681], [1.927, 5.781, 2.044], [1.927, 1.927, 2.044], [5.781, 5.781, 2.044], [5.781, 1.927, 2.044], [1.927, 0.0, 3.406], [1.927, 3.854, 3.406], [5.781, 0.0, 3.406], [5.781, 3.854, 3.406], [3.854, 3.854, 4.769], [3.854, 0.0, 4.769], [7.708, 3.854, 4.769], [7.708, 0.0, 4.769], [3.896, 5.748, 6.152], [3.78, 1.927, 6.098], [7.724, 5.796, 6.137], [7.708, 1.965, 6.186], [1.938, 5.239, 7.372], [5.633, 1.458, 7.422], [2.106, 2.748, 7.548], [5.84, 5.736, 7.551], [7.468, 2.626, 8.357], [5.109, 7.486, 9.272], [6.482, 4.311, 9.463], [1.971, 5.793, 9.642], [3.374, 2.633, 9.658], [0.349, 1.096, 9.71], [4.984, 3.506, 10.87], [0.353, 5.016, 10.881], [7.286, 2.728, 10.899], [5.772, 5.814, 10.948], [3.495, 6.578, 10.924], [1.158, 7.31, 10.962], [4.225, 1.156, 10.989], [2.679, 4.235, 10.983], [1.896, 1.921, 11.074], [6.542, 0.386, 11.089], [4.233, 5.032, 12.677], [5.761, 1.955, 12.691], [7.306, 6.538, 12.706], [1.119, 3.494, 12.695], [2.695, 0.374, 12.715], [6.531, 4.239, 12.695], [1.904, 5.783, 12.713], [4.965, 7.309, 12.733], [3.5, 2.734, 12.732], [0.366, 1.189, 12.748], [1.137, 7.336, 14.44], [5.762, 5.784, 14.443], [2.679, 4.255, 14.442], [7.306, 2.716, 14.461], [4.225, 1.166, 14.45], [0.363, 5.022, 14.438], [5.003, 3.484, 14.458], [1.921, 1.946, 14.436], [6.527, 0.394, 14.438], [3.443, 6.557, 14.463], [7.301, 6.565, 16.194], [4.222, 5.018, 16.193], [1.14, 3.48, 16.192], [5.764, 1.938, 16.193], [2.681, 0.401, 16.192], [1.889, 5.791, 16.195], [6.539, 4.267, 16.204], [3.451, 2.711, 16.186], [0.372, 1.158, 16.19], [5.002, 7.332, 16.194], [1.136, 7.335, 17.953], [5.763, 5.793, 17.957], [2.68, 4.248, 17.928], [7.304, 2.71, 17.917], [4.22, 1.174, 17.932], [0.368, 5.022, 17.959], [4.987, 3.479, 17.935], [1.913, 1.939, 17.93], [6.534, 0.398, 17.948], [3.448, 6.565, 17.915], [7.307, 6.567, 19.658], [4.226, 5.024, 19.659], [1.139, 3.487, 19.671], [5.763, 1.927, 19.673], [2.67, 0.395, 19.661], [1.952, 5.777, 19.686], [6.524, 4.201, 19.689], [3.442, 2.711, 19.691], [0.375, 1.221, 19.686], [4.953, 7.346, 19.684], [1.14, 7.326, 21.37], [5.756, 5.81, 21.378], [2.68, 4.251, 21.46], [7.312, 2.702, 21.521], [4.22, 1.169, 21.443], [0.341, 5.022, 21.384], [4.977, 3.474, 21.44], [1.922, 1.938, 21.458], [6.558, 0.395, 21.395], [3.443, 6.568, 21.491]]}}], "notes_on_the_results": {"notes": ["in cell 1 the two interfaces together are rich in the semiconductor's anions, as the search could choose among a face's endings and add atoms; a real contact with fewer to draw on could have another barrier", "the search could add or remove atoms at the chemical potentials given, as if from a reservoir, and the interface energy includes what that gained; had the two crystals been their only source, with pure elements left over, the same cells would give 1.75 J/m², or less if those elements reacted in turn"]}, "run_times": ["structure search with the learned potential PET-MAD (151 atoms): 901 s on 16 vCPUs (AMD EPYC).", "r²SCAN relaxation in our DFT code (151 atoms): 115 s on 16 vCPUs (AMD EPYC).", "r²SCAN single point in our DFT code (151 atoms): 1,502 s on 16 vCPUs (AMD EPYC)."]}